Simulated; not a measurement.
{"formula": "Na3SbO4", "space_group": "P2/c", "property": "orbital make-up of the electronic states", "method": {"name": "r²SCAN, with Löwdin's projections of the states", "program": "our DFT code", "known_error": "In our tests on 61 crystals, our DFT code and VASP agreed within 0.05 eV on a centre and 1 point on a share nine times in ten, but another choice of orbitals often changes a share by 10 to 60% of itself, and typically moves a centre by 0.1 eV, or by 0.3 for an early metal's d and 0.7 for a metal's p."}, "notes": ["Our DFT code projects the states on free atoms' orbitals, made orthogonal by Löwdin's method, and our own script averages over energy, so counts and shares are approximate.", "A shell's centre is the mean energy of the middle 80% of its filled states, over all its element's atoms, and its marks are the means around their 10% and 90% points. Its count includes its share of the bonds, so a formally empty shell has one too.", "What a shell has below the lowest energy that is counted, as in the 2s bands of N, O and F, is left out, so its count can be short.", "Energies are from the valence-band top, and states are counted down to −12 eV, or −17 for Sb 5s. A shell may have gaps between its marks, so its centre is a mean and needn't be a level. Weight in a distant band can pull a mark far out, and the centre too.", "The shares of the highest filled and the lowest empty state are means over any states that are degenerate with them. Those within 0.3 eV can differ, since a flatter band nearby can outweigh that state.", "These states are calculated without spin–orbit coupling, which would split Sb 5p.", "The remaining notes are on the crystal's structure and ground state.", "The gap in r²SCAN is typically 20 to 30% too narrow, by our tests."], "caution": "Some of these results are doubtful; see the notes after them.", "values": {"filled_shells": {"Sb 5s": {"electrons_per_atom": 0.8, "centre_eV": -7.34, "lower_mark_eV": -10.1, "upper_mark_eV": -6.3}, "Sb 5p": {"electrons_per_atom": 1.1, "centre_eV": -3.9, "lower_mark_eV": -4.8, "upper_mark_eV": -2.4}, "O 2p": {"electrons_per_atom": 5.2, "centre_eV": -1.59, "lower_mark_eV": -4.6, "upper_mark_eV": -0.3}}, "shares_within_0.3_eV_of_the_valence_band_top_percent": {"O 2p": 98, "the rest": 2}, "shares_within_0.3_eV_of_the_conduction_band_bottom_percent": {"O 2p": 23, "Sb 5s": 18, "the rest": 58}, "shares_of_the_highest_filled_state_percent": {"O 2p": 98, "the rest": 2}, "shares_of_the_lowest_empty_state_percent": {"O 2p": 19, "Sb 5s": 17, "the rest": 63}}, "structure": {"cell": {"a": 5.772, "b": 6.566, "c": 5.427, "beta": 109.46}, "sites": [["Na", "2e", 0, 0.1018, 0.25], ["Na", "2e", 0, 0.6249, 0.25], ["Na", "2f", 0.5, 0.8851, 0.25], ["Sb", "2f", 0.5, 0.3684, 0.25], ["O", "4g", 0.2723, 0.1667, 0.0409], ["O", "4g", 0.3036, 0.4032, 0.5009]], "relaxed_in": "r²SCAN", "starting_structure": "a measured one from the Crystallography Open Database"}, "ground_state": {"method": "r²SCAN", "program": "our DFT code", "energy_above_hull_meV_per_atom": 0, "magnetic_order": "none"}, "notes_on_the_results": {"notes": ["The rest of the states lies in shells that aren't named, such as most elements' outer s, or in no orbital, as between the atoms. At the conduction-band bottom it is so large that the named shells are a poor description. Most metals' empty p shells aren't projected on, so their neighbours' counts and shares take in part of that weight."]}, "run_times": {"this_property": ["Our DFT code, r²SCAN single point with density of states (16 atoms, 100 k-points, 990-point k-mesh for the density of states): 25 s on 16 vCPUs (AMD EPYC)."]}}